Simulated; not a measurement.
{"formula": "ZrSnBr6", "space_group": "C2/m", "property": "one free layer's structure and bands, and the energy to peel it off the crystal", "method": {"name": "r²SCAN+rVV10, with HSE06 for the gap that is marked so", "program": "dft", "known_error": "In our tests its exfoliation energies lay within the wide scatter of measurements for three crystals and 35% under the one measurement for a fourth, the gaps of 11 monolayers were on average a fifth narrower than tunnelling spectra give on a substrate (which itself narrows them), and the ionisation energies of three dichalcogenides were within 0.15 eV of the usual values on a substrate, so that with the narrow gaps their affinities came out 0.4 to 0.6 eV too large, while wide-gap BN's ionisation energy was 1.5 eV too small. Those tests were all without HSE06."}, "notes": ["Here k is in the reciprocal vectors of the layer's cell.", "The layer's other figures leave out spin–orbit coupling.", "The shortest contact between the crystal's layers is Br–Br.", "The layer was relaxed with about 14 Å of vacuum between its images, keeping its symmetry, and wasn't tested for distortions or unstable vibrations. Its cell is converged to about 0.3% by its stress, with any steps made between relaxations in fixed cells.", "The space group and the ground state are the bulk crystal's, as are the sizes of the errors in the later notes, though their warnings about the method hold for the layer too.", "The remaining notes are on the crystal's structure and ground state.", "The gap of a halide in r²SCAN+rVV10 is typically 25 to 35% too narrow, by our tests."], "caution": "Some of these results are doubtful; see the notes after them.", "values": {"exfoliation_energy_meV_per_Å2": 12.7, "exfoliation_energy_meV_per_atom": 73, "layer_band_gap_eV": 2.06, "layer_gap_is_direct": true, "layer_valence_top_at": "k = (0.5, 0)", "layer_conduction_bottom_at": "k = (0.5, 0)", "layer_band_gap_hse06_eV": 2.62, "layer_band_gap_with_spin_orbit_eV": 2.03, "layer_ionisation_energy_eV": 6.4, "layer_electron_affinity_eV": 4.34, "layer_magnetic_order": "none", "layer_thickness_between_outermost_nuclei_Å": 3.75, "layer_strain_when_freed_percent": {"least": -0.6, "greatest": 0.8}, "layer_spacing_in_the_crystal_Å": 5.72, "shortest_contact_between_layers_Å": 3.85}, "structure": {"free_layer": {"layer_group_in_its_standard_setting": "cmmm", "cell": {"a": 6.925, "b": 6.925, "gamma": 107.09}, "columns": ["element", "x", "y", "height_Å"], "atoms": [["Zr", 0.0, 0.0, 0.0], ["Sn", 0.5, 0.5, 0.0], ["Br", 0.2261, 0.2261, -1.873], ["Br", 0.7739, 0.7739, -1.873], ["Br", 0.2353, 0.7647, 0.0], ["Br", 0.7647, 0.2353, 0.0], ["Br", 0.2261, 0.2261, 1.873], ["Br", 0.7739, 0.7739, 1.873]], "relaxed_in": "r²SCAN+rVV10"}, "bulk_crystal": {"cell": {"a": 6.963, "b": 11.431, "c": 6.874, "beta": 107.03}, "sites": [["Zr", "2a", 0, 0, 0], ["Sn", "2d", 0, 0.5, 0.5], ["Br", "4i", 0.2482, 0, 0.7781], ["Br", "8j", 0.2173, 0.1637, 0.2353]], "relaxed_in": "r²SCAN+rVV10", "starting_structure": "a calculated one from the Alexandria database"}}, "ground_state": {"method": "r²SCAN+rVV10", "program": "dft", "energy_above_hull_meV_per_atom": 30, "magnetic_order": "none"}, "notes_on_the_results": {"notes": ["Where the edges lie is less sure than the gap, since other valleys may come close.", "In HSE06, by the DFT code, at the same positions and without spin–orbit coupling, the layer's gap is 2.62 eV, direct or nearly so. The crystal's gap in HSE06 is 2.55 eV.", "In the DFT code's r²SCAN+rVV10, the layer's gap is 2.03 eV with spin–orbit coupling and 2.06 eV without."]}, "run_times": {"this_property": ["r²SCAN+rVV10 single point, 8 runs (8 atoms): from 12 s to 17 s (both of those: 80 k-points) on 4 vCPUs (Intel Xeon), summing to 2.0 min.", "r²SCAN+rVV10 relaxation in a fixed cell, 5 runs (8 atoms, 16 k-points, cell with vacuum): from 6 s to 16 s (both of those: 4 steps) on 16 vCPUs (Intel Xeon), summing to 51 s.", "r²SCAN+rVV10 single point with band energies, 2 runs (8 atoms, 16 k-points, bands at 29 k-points, cell with vacuum): 14 to 16 s each on 16 vCPUs (Intel Xeon).", "r²SCAN+rVV10 single point with band energies, 2 runs (8 atoms, 16 k-points, bands at 18 k-points, cell with vacuum): 35 to 40 s each on 4 vCPUs (Intel Xeon).", "HSE06 single point with band energies (8 atoms, 16 k-points, bands at 2 k-points, cell with vacuum): 23 s on 32 vCPUs (Intel Xeon).", "HSE06 single point with band energies (8 atoms, 36 k-points, bands at 8 k-points): 11 s on 16 vCPUs (AMD EPYC).", "r²SCAN+rVV10+SOC single point with band energies (8 atoms, 8 k-points, bands at 10 k-points, cell with vacuum): 11 s on 16 vCPUs (Intel Xeon).", "Together these used 53 vCPU-minutes."]}}